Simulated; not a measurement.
{"formula": "Ga2CrSbO8", "space_group": "Cmmm", "property": "refractive index and optical absorption", "method": {"name": "r²SCAN+U by independent particles, moved to HSE06's gap, without excitons, local fields, phonons or spin–orbit coupling", "program": "dft", "known_error": "We have no test on magnets, and in our tests on 54 other crystals with direct gaps over 1.2 eV, it missed the refractive index measured below the gap by 3% on average."}, "notes": ["HSE06 can hold up moments and open a false gap in a compound that is really a metal, as many with one d electron or a mixed valence are.", "The onsets share the error of HSE06's gap. In our tests on 44 magnetic insulators of 3d metals, HSE06 missed the measured gap, mostly an edge of absorption, by 0.7 eV on average, and was usually too wide.", "The remaining notes are on the crystal's structure and ground state.", "r²SCAN+U can choose the wrong magnetic order, or give one to a crystal that really has none."], "caution": "Some of these results are doubtful; see the notes after them.", "values": {"refractive_index_at_long_wavelengths": 2.53, "electronic_permittivity": 6.38, "refractive_index_at_589_nm": 3.47, "refractive_index_at_589_nm_by_polarisation": {"along a": 4.03, "along b": 2.84, "along c": 3.43}, "birefringence_at_long_wavelengths": 0.495, "birefringence_at_589_nm": 1.19, "abbe_number": null, "onset_of_direct_absorption_at_1_per_μm_eV": 1.82, "onset_above_band_gap_eV": 0.43, "onset_of_direct_absorption_at_10_per_μm_eV": 2.17, "direct_absorption_at_589_nm_per_μm": 4.2, "efficiency_of_an_ideal_solar_cell_0.5_μm_thick_by_direct_absorption_percent": 19.2}, "structure": {"cell": {"a": 6.294, "b": 6.465, "c": 5.997}, "sites": [["Ga", "4k", 0, 0, 0.2461], ["Cr", "2b", 0.5, 0, 0], ["Sb", "2c", 0.5, 0, 0.5], ["O", "4g", 0.2104, 0, 0], ["O", "4h", 0.1927, 0, 0.5], ["O", "8n", 0, 0.3068, 0.2389]], "relaxed_in": "r²SCAN+U (U = 1 eV on Cr)", "starting_structure": "a calculated one from the Alexandria database"}, "ground_state": {"method": "r²SCAN+U", "program": "dft", "energy_above_hull_meV_per_atom": 70, "magnetic_order": "antiferromagnetic"}, "notes_on_the_results": {"notes": ["Every transition is moved up by 1.01 eV, which makes the least direct gap 1.72 eV, as in HSE06. The band gap in HSE06 is 1.39 eV, and without phonons nothing is absorbed between the two.", "The transition across r²SCAN+U's least direct gap is forbidden or nearly so: its Kane energy 2|p|²/m is under 0.01 eV. No transition at that point up to 3.0 eV higher has a mean Kane energy of 1 eV.", "Some polarisation reaches 1 per μm at 1.77 eV, and at 2.09 eV all of them do, a spread of 0.32 eV. By axis, it is first reached at 1.77 eV along a, 2.09 eV along b and 1.96 eV along c.", "Up to 9 eV, the mean ε₂, smoothed, has peaks of 9.8 at 2.4 eV, 4.1 at 4.0 eV and 4.8 at 7.2 eV.", "Light of 589 nm lies above the direct gap, so the index there is the real part of a complex one, which we haven't tested and which can change fast with the wavelength. The mean index doesn't rise from 656 nm to 486, where it is 3.07 and 2.44, so it has no Abbe number.", "Sunlight (AM1.5G) offers 33.3 mA/cm² above the band gap of 1.39 eV, of which a film 500 nm thick on a mirror, with no reflection at its front, absorbs 19.3 by direct transitions. With only the radiative loss of a perfect absorber with that gap, a film's efficiency would be 19.2%. With so indirect a gap a real film also absorbs with a phonon's help, as silicon does, and could be far more efficient. That is as uncertain as the absorption near the edge.", "The shift exceeds the gap that it corrects, so the strength of the absorption near the edge is uncertain. Where that absorption is strong, the index is uncertain too, even at long wavelengths. In a magnet one shift for all transitions is crude, and those within an ion's own shell, which colour many such crystals, are missing. If p, d or f levels of Sb form a band edge, spin–orbit coupling mixes them, which can brighten a weak or forbidden transition, though not one that parity forbids, and can shrink the spread between polarisations.", "The remaining notes are on the crystal's structure and ground state.", "In our tests on oxides of tetravalent or pentavalent Cr, so narrow a gap in r²SCAN with a U was typically a quarter of HSE06's. So it may be several times too narrow, though the only one that we could set against measurement was too wide."]}, "run_times": {"this_property": ["HSE06 single point with band energies (24 atoms, 36 k-points, bands at 6 k-points, spin-polarised): 78 s on 16 vCPUs (AMD EPYC).", "r²SCAN+U single point with independent-particle optics, 2 runs (24 atoms, 384 k-points, spin-polarised): 49 s (1 k-point for the optics, 40 empty bands) and 21 min (70 empty bands) on 16 vCPUs (AMD EPYC).", "Together these used 6.1 vCPU-hours."]}}